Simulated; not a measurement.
{"formula": "La5MgS8", "space_group": "I-4", "property": "relaxed structure and formation energy", "method": {"name": "r²SCAN", "program": "dft", "known_error": "On compounds other than oxides and halides in our tests, it missed measured formation enthalpies by 0.06 eV per atom and volumes by 1.6% on average. Its competing phases and elements may have used any of our builds. Put on one zero, their energies agreed within 0.13 meV per atom in nine of ten, but about one magnetic run in fifty ended in another state."}, "notes": ["A learned potential took the relaxation's first steps, and DFT finished it. No distortion of lower symmetry was looked for, except any that an order of spins or orbitals brings, so the crystal may be unstable against one.", "The hull is built from a list of measured and predicted phases of these elements, in the same method. Most of those were relaxed by a learned potential and then loosely by DFT, which in a few left the potential's cell as it was.", "The states at the Fermi level are averaged over about 0.1 eV.", "A label such as La1 counts that element's sites, in the structure's order.", "Our list of phases has no other structure of this formula, so none was compared."], "values": {"formation_energy_eV_per_atom": -2.316, "energy_above_hull_meV_per_atom": 69, "cohesive_energy_eV_per_atom": 5.53, "band_gap_eV": 0.0, "states_at_fermi_level_per_eV_per_atom": 0.39, "unenhanced_sommerfeld_coefficient_mJ_per_K2_per_mol_of_atoms": 0.92, "density_g_per_cm3": 4.9, "volume_Å3_per_atom": 23.62, "magnetic_order": "none", "dimensions_of_bonding": 3, "is_polar": false, "nearest_neighbours_Å": {"Mg–S": 2.69, "La–S": 2.86}, "neighbours": {"La1": "8 S (4 at 2.91 and 4 at 3.15 Å) [distorted LaS₈ triangular dodecahedron]", "La2": "8 S at 2.86 to 3.43 Å", "Mg": "8 S (4 at 2.69 and 4 at 3.28 Å)", "S1": "1 Mg at 2.69 Å and 5 La at 2.89 to 3.43 Å", "S2": "5 La at 2.86 to 3.09 Å and 1 Mg at 3.28 Å"}, "shortest_distances_of_other_pairs_Å": {"La–La": 3.94}, "lowest_mixture_of_other_formulas": [{"formula": "La2S3", "space_group": "Pnma", "share_of_atoms": 0.714, "formation_energy_eV_per_atom": -2.517, "structure_is_from": "the Materials Project"}, {"formula": "LaS", "space_group": "Fm-3m", "share_of_atoms": 0.143, "formation_energy_eV_per_atom": -2.435, "structure_is_from": "the Materials Project"}, {"formula": "MgS", "space_group": "Fm-3m", "share_of_atoms": 0.143, "formation_energy_eV_per_atom": -1.677, "structure_is_from": "the Materials Project"}], "energy_above_that_mixture_meV_per_atom": 69}, "structure": {"cell": {"a": 8.642, "c": 8.854}, "sites": [["La", "2a", 0, 0, 0], ["La", "8g", 0.134, 0.2555, 0.6148], ["Mg", "2c", 0, 0.5, 0.25], ["S", "8g", 0.0585, 0.1978, 0.2936], ["S", "8g", 0.0801, 0.3201, 0.9332]], "relaxed_in": "r²SCAN", "before_relaxation": {"source": "a calculated one from the Alexandria database", "space_group": "I-4", "cell": {"a": 8.635, "c": 8.823}, "sites": [["La", "2a", 0, 0, 0], ["La", "8g", 0.1338, 0.2554, 0.6148], ["Mg", "2c", 0, 0.5, 0.25], ["S", "8g", 0.0594, 0.1957, 0.2932], ["S", "8g", 0.0803, 0.3208, 0.9345]]}}, "notes_on_the_results": {"notes": ["Through its 8 S, La1 shares faces with 8 La, edges with 4 Mg, and corners with 8 La. Through its 8 S, La2 shares faces with 6 La and 2 Mg, edges with 4 La, and corners with 6 La and 2 Mg. Through its 8 S, Mg shares faces with 8 La, edges with 4 La, and corners with 8 La.", "The formation energy is relative to double hcp La, hcp Mg and orthorhombic S₈.", "No lower state came from starting with parallel spins.", "Its Fermi level lies about 0.5 eV above a gap of about 2.2 eV, with 1 electron between them for every 14 atoms."]}, "run_times": {"relaxation_and_ground_state": ["The learned potential PET-MAD, first guess at the structure, which DFT may not use (14 atoms): 14 s on 4 vCPUs (Intel Xeon).", "r²SCAN single point, 4 runs (14 atoms): from 12 s (96 k-points, light settings) to 22 s (96 k-points, spin-polarised, light settings) on 4 vCPUs (AMD EPYC), summing to 70 s.", "r²SCAN single point (14 atoms, 256 k-points): 12 s on 16 vCPUs (AMD EPYC).", "r²SCAN relaxation (14 atoms, 108 k-points, 6 steps): 17 s on 16 vCPUs (AMD EPYC).", "r²SCAN single point with band energies (14 atoms, 192 k-points, bands at 128 k-points): 32 s on 16 vCPUs (AMD EPYC).", "Together these used 22 vCPU-minutes."]}}